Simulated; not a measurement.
{"formula": "SiC", "space_group": "P6_3mc", "property": "piezoelectric response", "method": {"name": "r²SCAN, from the Berry phases and stresses of strained cells, the Born charges and the vibrations at Γ, at 0 K", "program": "dft", "known_error": "In our tests of r²SCAN on three crystals like wurtzite, d₃₃ was 2 to 20% from the measured one, and a soft crystal's coefficients, or those whose electrons' and atoms' parts largely cancel, can be much further off."}, "notes": ["The coefficients are the independent ones of one domain, in Voigt's notation, with x along a and y in the plane of a and b. e is for a held strain, and d for a free crystal.", "The remaining notes are on the crystal's structure and ground state.", "The gap in r²SCAN is typically 20 to 30% too narrow, by our tests."], "caution": "Some of these results are doubtful; see the notes after them.", "values": {"largest_longitudinal_e_C_per_m2": 0.06, "largest_longitudinal_d_pC_per_N": 0.1, "largest_shear_d_pC_per_N": 0.1, "size_of_hydrostatic_d_pC_per_N": 0.1, "largest_longitudinal_g_mV_m_per_N": 1.3, "largest_thickness_coupling_k2_percent": 0.0, "largest_shear_thickness_coupling_k2_percent": 0.0, "largest_clamped_film_e31f_C_per_m2": 0.02, "largest_harvesting_figure_GPa": 0.0, "e_C_per_m2": {"e15": 0.02, "e31": -0.01, "e33": 0.06}, "d_pC_per_N": {"d15": 0.1, "d31": 0.0, "d33": 0.1}, "elastic_constants_GPa": {"C11": 525, "C12": 110, "C13": 51.8, "C33": 576, "C44": 174}}, "structure": {"cell": {"a": 3.078, "c": 40.289}, "sites": [["Si", "2a", 0, 0, 0], ["Si", "2a", 0, 0, 0.125], ["Si", "2a", 0, 0, 0.2501], ["Si", "2b", "1/3", "2/3", 0.0625], ["Si", "2b", "1/3", "2/3", 0.3125], ["Si", "2b", "1/3", "2/3", 0.4376], ["Si", "2b", "1/3", "2/3", 0.6876], ["Si", "2b", "1/3", "2/3", 0.8751], ["C", "2a", 0, 0, 0.0469], ["C", "2a", 0, 0, 0.1719], ["C", "2a", 0, 0, 0.297], ["C", "2b", "1/3", "2/3", 0.1095], ["C", "2b", "1/3", "2/3", 0.3594], ["C", "2b", "1/3", "2/3", 0.4844], ["C", "2b", "1/3", "2/3", 0.7346], ["C", "2b", "1/3", "2/3", 0.9221]], "relaxed_in": "r²SCAN", "starting_structure": "a calculated one from the Materials Project"}, "ground_state": {"method": "r²SCAN", "program": "dft", "energy_above_hull_meV_per_atom": 0, "magnetic_order": "none"}, "notes_on_the_results": {"notes": ["The longitudinal e is largest in size along c, at +0.06 C/m². Of that, −0.94 comes from the electrons with the atoms held, and +1.00 from the atoms' shifts, which follow the vibration at 789 cm⁻¹ (70% C and 30% Si, by kinetic energy).", "A plate's most nearly longitudinal thickness vibration has a coupling k² of under 0.1%, however the plate is cut. A shear thickness vibration's k² is under 0.1% in any cut.", "In a film that its substrate holds in the plane, the transverse coefficient e₃₁,f, which is the charge on its faces for a stretch in the plane, is up to 0.02 C/m² in size, with the film's normal along c. The harvesting figure e₃₁,f²/ε is under 0.1 GPa.", "In size, the largest longitudinal d is 0.1 pC/N, along c. The largest voltage coefficient g of a plate with electrodes on its faces, which is d over the free crystal's permittivity, both along its normal, is 1.3 mV m/N, along c. The largest shear coefficient of any cut is 0.1 pC/N in size, with the field along any direction normal to c, and the shear in a plane that contains the field. The hydrostatic coefficient, which is the polarisation that an equal pressure on all sides gives, is 0.1 pC/N in size. For a field along the polar axis, in whichever sense gives the larger result, the least of the three principal strain coefficients is 0.0 pC/N. That is no further from zero than its error of 0.8 pC/N, so its sign isn't settled.", "No total e here reaches 0.1 C/m², and two programs' values can differ by 0.02 C/m², so e and the figures that follow from it are rough.", "The remaining notes are on the crystal's structure and ground state.", "One structure of this formula that might lie lower, SiC (a second form in space group R3m, with 98 atoms in its primitive cell), went uncalculated, so the energy above the hull may be too low."]}, "run_times": {"this_property": ["r²SCAN DFPT Γ-point phonons, permittivity and Born charges with their ground state (32 atoms, 64 k-points, 64-point k-mesh for the density and further k-points of its own for the field's response): 94 s on 16 vCPUs (AMD EPYC).", "r²SCAN single point with Berry-phase polarisation, 3 runs (32 atoms, 64 k-points): 35 s each on 4 vCPUs (AMD EPYC), summing to 1.8 min.", "r²SCAN single point with Berry-phase polarisation, 2 runs (32 atoms, 64 k-points): 21 to 23 s each on 16 vCPUs (AMD EPYC).", "Together these used 44 vCPU-minutes."]}}